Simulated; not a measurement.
{"step": "Mo(OH)Cl4* → MoOCl4* + H*", "face": "tetragonal MoSi₂(112)", "about": "Part of a network of reactions for the thermal atomic layer deposition of MoSi2 on itself. The slab was cut from the crystal at rev-vdW-DF2's lattice (a = 3.215, c = 7.867 Å), and is 8.3 Å thick, with its lowest 57% of atoms held and Si outermost. In rev-vdW-DF2 it had the lowest surface energy of 19 endings of 9 low-index faces that aren't polar, each in its smallest cell, at chemical potentials midway between those of the film's equilibria with its two neighbouring solids. In rev-vdW-DF2's tests of this slab with Cl, CO and an adatom, a finer k-mesh than the energies' moved an energy of adsorption by up to 0.02 eV (1.8%), a wider cell (where the site was the same) by 0.03 eV (2.3%), and more held layers by 0.09 eV (7.4%), where the percentages are of those energies' mean size. Its outer atoms shift off their symmetric places, in patterns that lie within 0.02 eV a cell of one another. The film is taken to be this form of the crystal, though it may grow in another, or be amorphous.", "method": "Plane-wave PAW DFT in our DFT code. rev-vdW-DF2 made the structures and vibrations, from starts that learned potentials proposed, and r²SCAN+rVV10, optB88-vdW and RPBE are single points on those structures. optB88-vdW is close kin to rev-vdW-DF2, so their agreement shows little, and RPBE has no dispersion, so it binds large fragments too weakly. A star marks what is adsorbed. Each fragment is alone in its cell on a clean face, where a film that grows is crowded and rough. Energies are electronic, with no zero-point energy unless they say so. The slab is Mo24Si60, with its lowest 48 atoms held, in a cell of 1.24 nm² by 25 Å, with a dipole correction. Its k-mesh is 2×2 shifted for structures and 3×3 for energies, which are extrapolated from a Gaussian smearing of 0.2 eV. Each energy had a search for lower electronic states. rev-vdW-DF2's also tested for a magnet, and the other methods have spin only where it found one. Wavenumbers are with the slab held still, so by the reduced mass the stretch of a bond to one of its atoms is too low, by up to about half where that atom is much the lighter. Reactants and products are each at their lowest found, and apart, from runs that aren't among those timed here. For a metal complex that any cycle doses, a whole silane, H2, O2, O3 and N2O, that is only among the forms in which it lands from the gas. Atoms count as bonded within 1.22 times the sum of their covalent radii plus 0.1 Å, and hollows of different stacking aren't told apart.", "search": "The learned potential PET-MAD began 18 scans and 40 guesses with the bonds half made, and refined the lowest, which it also tried at 24 other places. Another learned potential climbed from 32 copies of the lowest tops. DFT tried 3 of the lowest paths, and a lower one may exist. Moves between sites and conformers are taken to be faster than the step. One calculator jumped between all these structures, which is the likely cause of any warning on its trajectory's energy.", "known_errors": ["Against 15 barriers of small molecules on Ru, Rh, Ir and NiAl, derived from measurements (three are those of functionals that match molecular beams, one of them RPBE), the mean absolute error was 0.41 eV (46% of the mean size) in rev-vdW-DF2, 0.50 (55%) in r²SCAN+rVV10, 0.35 (39%) in optB88-vdW and 0.16 (18%) in RPBE. On average rev-vdW-DF2 put the 7 from the gas 0.56 eV (77%) too low, the 5 splittings on the surface 0.29 eV (31%) too low and the 3 recombinations 0.28 eV (22%) too high. In rev-vdW-DF2, 29 differences between them of over 0.2 eV (0.87 on average) were 58% off, and 86% had the right sign. So rev-vdW-DF2 missed our pass mark (0.2 eV and 25%, with differences under 50% off and 85% right in sign). RPBE met it. Trends between faces are barely tested. No measured case had a halogen, a precursor or a large ligand, or was on Mo or a silicide.", "In all 26 whole reactions that were checked against tabulated enthalpies (of metal halides, carbonyls and RuO₄), all four methods put the way from the gaseous precursor to the film too far uphill, by a mean 1.6 to 1.9 eV a molecule (47% to 57% of the mean size). Their spread doesn't show this error, and how it's shared among the steps is unknown.", "A random 162 steps were searched again on PET-MAD alone, about three times as hard and from another seed. In rev-vdW-DF2 its top was over 0.1 eV lower (about 14% of a typical barrier) in 24, and that much higher in 11. Only 10 of the lower ones were converged saddles that lead to the products, and those were at most 0.5 eV lower.", "As a test of the program alone, VASP made r²SCAN+rVV10 single points on the same structures for 1099 steps of smaller fragments without spin. Its barriers differed from our DFT code's by a mean 0.004 eV (0.6% of their mean size), and by at most 0.03."], "outcome": "The top is a saddle that was converged on DFT's forces, with a negative curvature along its mode. DFT relaxations from its two sides gave the structures before and after it. Those could stop at 0.05 eV/Å, so either may be a shelf and no true minimum.", "top_above_the_reactants_eV": {"rev-vdW-DF2": 1.24, "r²SCAN+rVV10": 1.47, "optB88-vdW": 1.19, "RPBE": 1.08, "range": "0.39 eV, 31% of their mean size (0.28 eV without RPBE)"}, "reaction_energy_eV": {"rev-vdW-DF2": 0.03, "r²SCAN+rVV10": 0.09, "optB88-vdW": -0.09, "RPBE": -0.22, "range": "0.31 eV, 288% of their mean size (0.18 eV without RPBE)", "signs": "differ"}, "rates": {"about": "By transition-state theory, at kT/h over the highest in free energy of the top and the two sides, with no tunnelling, diffusion or count of equivalent paths. Where two fragments meet, a constant is per site, and is to be multiplied by both coverages. The adsorbate's atoms vibrate harmonically on a rigid slab, with imaginary modes and those under 50 cm⁻¹ raised to that, which understates the entropy of what is loosely bound.", "°C": [200, 300, 400], "forward": {"rev-vdW-DF2_zero_point_change_to_the_top_eV": -0.18, "rev-vdW-DF2_prefactor_over_the_top_at_300_°C_per_s": "1.2e+13", "log10_rate_constant_per_s": {"rev-vdW-DF2": [1.7, 3.7, 5.1], "r²SCAN+rVV10": [-0.7, 1.7, 3.4], "optB88-vdW": [2.2, 4.2, 5.5], "RPBE": [3.5, 5.2, 6.4], "range": [4.2, 3.5, 3.0], "range_without_RPBE": [2.9, 2.5, 2.1]}}, "backward": {"rev-vdW-DF2_zero_point_change_to_the_top_eV": -0.08, "rev-vdW-DF2_prefactor_over_the_top_at_300_°C_per_s": "5.1e+12", "log10_rate_constant_per_s": {"rev-vdW-DF2": [0.6, 2.7, 4.2], "r²SCAN+rVV10": [-1.1, 1.3, 3.1], "optB88-vdW": [-0.1, 2.2, 3.8], "RPBE": [-0.3, 2.0, 3.7], "range": [1.7, 1.4, 1.1], "range_without_RPBE": [1.7, 1.4, 1.1]}}}, "in_rev-vdW-DF2": {"apart": {"Mo(OH)Cl4*": "Mo to 2 Mo and 3 Si; Cl to 1 Si (×3); O to 1 Si", "MoOCl4*": "Mo to 1 Mo and 1 Si; Cl to 1 Si (×3)", "H*": "H to 1 Si"}, "along_the_path": {"before": {"eV_against_the_top_on_the_structures_mesh": -0.22, "parting_O6–H7_Å": 0.99, "bonded": "Mo to 1 Mo and 2 Si; Cl to 1 Si (×3)"}, "top": {"eV_against_the_top_on_the_structures_mesh": 0.0, "parting_O6–H7_Å": 1.21, "bonded": "Mo to 1 Mo and 1 Si; Cl to 1 Si (×3); H to 1 Si"}, "after": {"eV_against_the_top_on_the_structures_mesh": -0.98, "parting_O6–H7_Å": 2.55, "bonded": "Mo to 1 Mo and 1 Si; Cl to 1 Si (×3); H to 1 Si"}}, "at_the_top": {"bonds_to_the_slab_Å": {"Mo1–Si(s)": [2.58], "Mo1–Mo(s)": [3.4], "Cl3–Si(s)": [2.44], "Cl4–Si(s)": [2.17], "Cl5–Si(s)": [2.2], "H7–Si(s)": [1.77]}, "own_bonds_Å": {"Mo1–Cl2": 2.35, "Mo1–Cl3": 2.5, "Mo1–Cl4": 2.7, "Mo1–Cl5": 2.65, "Mo1–O6": 1.76, "O6–H7": 1.21}, "bader_charge_e": -1.46, "bader_charges_e": {"Mo1": 1.55, "Cl2": -0.48, "Cl3": -0.54, "Cl4": -0.7, "Cl5": -0.65, "O6": -0.83, "H7": 0.19}, "work_function_eV": {"clean": 4.58, "with_it": 5.5}, "d_band_centre_of_the_bonded_atoms_when_clean_eV": -0.28, "largest_move_of_a_slab_atom_Å": 0.23, "wavenumbers_cm-1": "1051i 53 63 75 92 97 109 127 136 163 186 191 219 244 263 296 334 339 800 817 943", "structure_Å": "Mo1 0.00 0.00 1.89; Cl2 0.31 0.06 4.22; Cl3 -0.24 2.46 2.26; Cl4 2.67 0.26 2.19; Cl5 0.18 -2.62 2.21; O6 -1.72 -0.42 1.91; H7 -2.69 0.14 1.45; Mo(s) 1.01 -1.14 -1.15; Si(s) 0.12 1.15 -0.42; Si(s) -0.34 3.47 0.05; Si(s) 2.92 0.27 0.03; Si(s) -0.23 -2.94 0.08; Si(s) -3.73 0.48 0.06"}}, "doubts": ["Some of these results are doubtful; see the notes after them."], "notes_on_the_results": {"doubts": ["MoOCl4* moves distant atoms of the slab by up to 0.46 Å, so its energy may include a change of the face itself."]}, "run_times": ["a search for a fragment's poses with the learned potential PET-MAD (91 atoms): 391 s on 16 vCPUs (AMD EPYC).", "a search for a step's saddles with the learned potential PET-MAD (91 atoms): 1,478 s on 16 vCPUs (AMD EPYC).", "rev-vdW-DF2 search for a saddle and its ends in our DFT code, with the learned potential PET-MAD choosing the steps, 2 runs (91 atoms): 602 to 883 s each on 16 vCPUs (AMD EPYC).", "rev-vdW-DF2 relaxation of a slab in our DFT code (84 atoms): 23 s on 16 vCPUs (AMD EPYC).", "rev-vdW-DF2 single point on a slab in our DFT code, with a search for lower electronic states, 3 runs (84 to 91 atoms): 16 to 191 s each on 16 vCPUs (AMD EPYC).", "r²SCAN+rVV10 single point on a slab in our DFT code, with a search for lower electronic states, 2 runs (84 to 91 atoms): 92 s each on 16 vCPUs (AMD EPYC).", "optB88-vdW single point on a slab in our DFT code, with a search for lower electronic states, 2 runs (84 to 91 atoms): 29 to 33 s each on 16 vCPUs (AMD EPYC).", "RPBE single point on a slab in our DFT code, with a search for lower electronic states, 2 runs (84 to 91 atoms): 27 to 41 s each on 16 vCPUs (AMD EPYC).", "searches for saddles and their ends with a learned potential, and not DFT (91 atoms): 19 s on one shared H100.", "rev-vdW-DF2 force constants of an adsorbate by finite differences in our DFT code, 2 runs (91 atoms): 230 to 284 s each on 16 vCPUs (AMD EPYC)."]}